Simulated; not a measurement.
{"formula": "MgGa2O4", "space_group": "P4_122", "property": "elastic stiffness", "method": {"name": "r²SCAN, from the stresses under strains of about 1% with the atoms relaxed, at 0 K", "program": "dft", "known_error": "In our tests of r²SCAN on semiconductors and insulators without moments, the bulk modulus was typically 6% from the measured one (167 crystals), and the shear modulus 4%, mostly too high (57)."}, "notes": ["The constants are the independent ones, in Voigt's notation, with x along a and y in the plane of a and b.", "The first three moduli are a polycrystal's, as Hill's means of Reuss's and Voigt's bounds, and they give the sound speeds and the Debye temperature. The hydrostatic bulk modulus is a single crystal's, in the limit of zero pressure. The minimum conductivity is Cahill's estimate of what vibrations alone would carry in the same solid fully disordered, at high temperature, and isn't the crystal's.", "An elastically stable crystal can still have unstable vibrations.", "The remaining notes are on the crystal's structure and ground state.", "The gap in r²SCAN is typically 20 to 30% too narrow, by our tests."], "values": {"bulk_modulus_GPa": 198, "shear_modulus_GPa": 101, "young_modulus_GPa": 259, "poisson_ratio": 0.28, "elastically_stable": true, "elastic_constants_GPa": {"C11": 350, "C12": 91.6, "C13": 151, "C33": 290, "C44": 130, "C66": 70.1}, "density_g_per_cm3": 5.35, "hydrostatic_bulk_modulus_GPa": 198, "bulk_modulus_bounds_GPa": [198, 198], "shear_modulus_bounds_GPa": [96.6, 106], "universal_anisotropy_index": 0.48, "bulk_over_shear_modulus": 1.95, "young_moduli_along_x_y_z_GPa": [271, 271, 186], "linear_compressibilities_along_x_y_z_per_TPa": [1.68, 1.68, 1.7], "longitudinal_sound_speed_km_per_s": 7.88, "transverse_sound_speed_km_per_s": 4.35, "mean_sound_speed_km_per_s": 4.85, "debye_temperature_K": 668, "minimum_lattice_thermal_conductivity_W_per_m_K": 2.0}, "measured": ["Measured on MgGa2O4 (spinel, Fd-3m): bulk modulus 192 GPa (derived from measured elastic constants).", "Measured on MgGa2O4 (spinel, Fd-3m): bulk modulus 192 GPa (single crystal, 298 K, derived from measured elastic stiffnesses).", "Measured on MgGa2O4 (inverse spinel, Fd-3m): density 5.33 g/cm³.", "Measured on MgGa2O4 (spinel, Fd-3m): density 5.298 g/cm³ (X-ray density)."], "structure": {"cell": {"a": 5.849, "c": 8.264}, "sites": [["Mg", "4a", 0, 0.2448, 0], ["Ga", "4b", 0.5, 0.2427, 0], ["Ga", "4c", 0.2533, 0.2533, 0.375], ["O", "8d", 0.0106, 0.2579, 0.751], ["O", "8d", 0.258, 0.4865, 0.9899]], "relaxed_in": "r²SCAN", "starting_structure": "a calculated one from the Open Quantum Materials Database"}, "ground_state": {"method": "r²SCAN", "program": "dft", "energy_above_hull_meV_per_atom": 0, "magnetic_order": "none"}, "run_times": {"this_property": ["r²SCAN relaxation in a fixed cell for the elastic constants, 4 runs (28 atoms, 64 k-points, 4 steps): 18 to 29 s each on 16 vCPUs (AMD EPYC), summing to 91 s."]}}